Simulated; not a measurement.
{"formula": "Ti4TaCo5", "space_group": "P4/mmm", "property": "optical response and colour of a metal", "method": {"name": "r²SCAN", "program": "dft", "known_error": "In our tests on 21 metals, its reflectance near 633 nm missed the measured one by 4 percentage points in the median, but by 19 to 28 in copper, TiN and AuAl₂, and in an earlier test by 38 in VN."}, "notes": ["The spectrum is that of independent particles, without local fields or spin–orbit coupling. The free electrons' damping isn't calculated, but taken as 0.1 eV. The transitions between bands are smeared by 0.1 eV, and their lifetimes, which would smooth peaks and dips, are left out.", "A reflectance is a flat surface's at normal incidence, and the colour is that of its mirror reflection in daylight. They and ε are means over polarisations. The film is free-standing and has that mean ε, and the sunlight is AM1.5G. The sphere is far smaller than the wavelength, and a value for a range is a mean over photon energy.", "These are the figures of the magnetic order that is given, and can change much with that order. The plasma energy and colour can be far off if the moments are false.", "The lowest plasmon is taken as the first energy at which ε₁ rises through zero with an ε₂ under 2, or under 5 if that zero is sharp. The strongest peak of energy loss can lie far higher. Over 8 eV ε₁ often grazes zero, so the plasmon can be many eV wide, and another zero could have counted. Its energy hasn't been tested against measurement.", "The remaining notes are on the crystal's structure and ground state.", "r²SCAN puts the magnetic metals Cr, Fe and Co too low in energy beside many of their compounds, so one that has been made can seem unstable, most of all where that element is among its competing phases.", "r²SCAN can give a metal moments that are too large, or that the real one lacks, and can choose the wrong order."], "structure": {"cell": {"a": 3.005, "c": 15.039}, "sites": [["Ti", "2g", 0, 0, 0.2033], ["Ti", "2g", 0, 0, 0.401], ["Ta", "1a", 0, 0, 0], ["Co", "1d", 0.5, 0.5, 0.5], ["Co", "2h", 0.5, 0.5, 0.1052], ["Co", "2h", 0.5, 0.5, 0.3022]], "relaxed_in": "r²SCAN", "starting_structure": "a calculated one from the Alexandria database"}, "values": {"unscreened_plasma_energy_of_free_electrons_eV": 3.89, "least_unscreened_plasma_energy_over_polarisations_eV": 3.29, "polarisation_of_plasmon_and_onset": "across c", "lowest_plasmon_eV": 16.18, "interband_onset_eV": null, "reflectance_percent": {"450 nm": 53, "550 nm": 48, "633 nm": 47, "650 nm": 47}, "permittivity_at_633_nm": {"ε1": 13, "ε2": 19}, "interband_ε2": {"0.5 eV": 41, "0.75 eV": 31, "1 eV": 14, "1.25 eV": 14, "1.5 eV": 15, "2 eV": 19, "3 eV": 27, "5 eV": 10}, "colour_CIELAB": {"L*": 75, "a*": 1, "b*": -4, "C*": 4}, "sunlight_absorbed_by_an_opaque_piece_percent": 48, "daylight_through_a_10_nm_film_percent": 21, "width_of_hyperbolic_range_eV": 0.0, "absorption_of_a_small_sphere_in_water_um2_per_um3": {"400 to 700 nm": 8.0, "700 to 1350 nm": 6.1}, "mean_interband_ε2_from_800_to_2500_nm": 21}, "ground_state": {"method": "r²SCAN", "program": "dft", "energy_above_hull_meV_per_atom": 4, "magnetic_order": "ferromagnetic"}, "notes_on_the_results": {"notes": ["The free electrons' plasma energy is 3.89 eV (4.2 across c and 3.3 along c). The plasmon is given for light polarised across c, where the crystal conducts best. That polarisation's ε₁ first rises through zero at 1.08 eV, but with an ε₂ of 15 that is too damped to count as a plasmon. The lowest zero that is sharp, or has little loss, is the plasmon at 16.18 eV.", "Up to 8 eV, the mean ε₂ of the transitions between bands has a local peak of 27 at 3.0 eV. For light polarised across c, the ε₂ of the transitions between bands is already over 1 at 0.3 eV, the lowest energy that is looked at, so no onset is given. A clear window, in which it stays under 1 just above the plasmon, is looked for only where the plasmon lies under 5 eV.", "Between 0.5 and 5 eV, a small sphere of it in water absorbs with its most prominent peak at 1.07 eV, where its cross-section for each volume is 7.3 μm² per μm³ and ε is −1.9 + 15i for the polarisation that absorbs most. By 5 eV that cross-section has risen further, to 53. The sphere's plasmon needs ε₁ near −3.5 and a small ε₂."]}, "run_times": {"this_property": ["r²SCAN single point with independent-particle optics (10 atoms, 676 k-points, 338-point k-mesh for the optics, 172 bands, k·p interpolation between the k-points, spin-polarised): 1.8 min on 16 vCPUs (AMD EPYC)."]}}